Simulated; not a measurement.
{"formula": "Mg2CdO3", "space_group": "P-3m1", "property": "point defect", "of": {"defect": "Li on Cd's site"}, "method": {"name": "HSE06 supercell at one k-point, with the atoms held where r²SCAN left them after a search in PBEsol, and corrected for its size", "program": "VASP 6.6.1, with our DFT code for the band gap and the permittivities, and pydefect 0.10.1 for the correction", "known_error": "Only two deep acceptors' levels were checked, which were 0.06 and 0.13 eV deeper than measured; it binds localised holes less deeply than our study in r²SCAN, by up to 2 eV in the widest gaps."}, "notes": ["Charges from +3 to −1 were calculated, in a supercell of 72 atoms whose images lie 9.9 Å apart. There, at one mean-value k-point, away from Γ, VASP relaxed 14 defect structures with PBEsol, and then, with r²SCAN, the best at each charge that the defect held. A relaxation stops, often at its first step in the second functional, once it is predicted to gain under 4 meV more in the first or 8 meV in the second, and that gain is counted. One that runs out of steps may have up to 50 meV left. The size correction (after Kumagai and Oba) uses a static permittivity of 12.3 to 13.3 by axis.", "This Li has no valence electron left to give once the defect's charge is −1, so at +1 the further holes are on the host's atoms. Only the nearest neighbours are listed, so longer bonds may be left out.", "The remaining notes are on the crystal's structure and ground state.", "The gap in r²SCAN is typically 20 to 30% too narrow, by our tests."], "caution": "Some of these results are doubtful; see the notes after them.", "structure": {"cell": {"a": 3.08, "c": 7.702}, "sites": [["Mg", "2d", "1/3", "2/3", 0.344], ["Cd", "1a", 0, 0, 0], ["O", "1b", 0, 0, 0.5], ["O", "2d", "1/3", "2/3", 0.8055]], "relaxed_in": "r²SCAN", "starting_structure": "a calculated one from the Open Quantum Materials Database"}, "values": {"host_band_gap_eV": 3.65, "stable_charges": null, "transition_levels": [{"charges": "+1/-1", "above_valence_band_eV": null, "below_conduction_band_eV": null}]}, "ground_state": {"method": "r²SCAN", "program": "our DFT code", "energy_above_hull_meV_per_atom": 53, "magnetic_order": "none"}, "notes_on_the_results": {"notes": ["VASP then ran HSE06 on three of the defect's structures and on the perfect cell, with the atoms held. Those are the states that were stable in r²SCAN or might become so, and the hybrid hasn't tested any other charge. The valence-band top is the perfect cell's highest level, moved by r²SCAN's step from its k-point to the true top, and the gap of 3.6 eV is HSE06's by our DFT code.", "As the Fermi level rises through the gap, the defect's charge seems to go from +1 to −1. (+1/−1) isn't settled: at a charge of 0, the study in r²SCAN, with self-interaction taken out, traps its hole, and the hybrid binds it less than that study does, and by under 0.6 eV if at all, on a structure from that study. Whatever that state's energy, the charges +1 and −1 cross 0.53 eV above the valence-band top and 3.12 eV below the conduction-band bottom, so the acceptor level is at least that deep. The charge of +1 may not be stable at all, since the state at a charge of 0 may lie lower.", "Counting from the valence-band top, the study from r²SCAN's energies, in the same gap, has (+1/0) unsettled at 0.35 eV; (0/−1) at 0.68 eV. That study's energy at a charge of 0 isn't plain r²SCAN's, whose self-interaction tends to spread a carrier. The trapped hole's energy is taken from its orbital, as calculated in the same structure without that carrier.", "At a charge of −1, it has 6 O at 2.28 to 2.34 Å, where Cd had 6 O at 2.32 Å. At a charge of +1, it has 5 O at 2.04 Å, where Cd had 6 O at 2.32 Å (of which 1 O is now 2.81 Å away), and lies 0.5 Å off the site, and 2 O atoms have moved 0.8 Å towards the defect's site, and two O have formed a bond of 1.57 Å.", "At a charge of +1, HSE06 leaves a force of 1.1 eV/Å, net of any in the perfect cell, on an atom, so that state might gain up to some tenths of an eV by relaxing. With self-interaction taken out, the study in r²SCAN traps a hole 0.68 eV from the valence-band top, at a charge of 0. Methods can differ by half an eV or more on such a carrier, even on one structure.", "These further numbers aren't settled. A state at a charge of 0 isn't counted, since a carrier is bound less than in r²SCAN with its self-interaction taken out. If it is counted, then by HSE06's own states, at +1, 0 and −1, the metastable (0/−1) lies 0.32 eV above the valence-band top. The energy of so spread a hole depends on the cell. At its one k-point, the perfect crystal's highest filled level lies 0.08 eV below the valence-band top, and the hole gains up to 0.17 eV by exchange with itself.", "HSE06 often makes so wide a gap too narrow, by a few tenths of an eV or, in the widest, by over 2 eV, so levels may lie further from one edge or both than is given, and one just inside the true gap may be missed."]}, "run_times": {"this_property": ["Our DFT code, r²SCAN single point (6 atoms, 144 k-points): 4 s on 4 vCPUs (Intel Xeon 6975P-C).", "Our DFT code, HSE06 single point with band energies (6 atoms, 144 k-points, bands at 3 k-points): 22 s on 16 vCPUs (Intel Xeon).", "Our DFT code, r²SCAN single point with band energies (6 atoms, 400 k-points, bands at 4 k-points): 8 s on 4 vCPUs (Intel Xeon).", "Our DFT code, r²SCAN DFPT Γ-point phonons, permittivity and Born charges with their ground state (6 atoms, 243 k-points, further k-points of its own for the field's response): 14 s on 16 vCPUs (AMD EPYC).", "pydefect, finite-size charge corrections, 21 runs: 2 to 3 s each on 4 vCPUs, summing to 47 s.", "Its runs, timed or not, include those on the perfect crystal, and the semilocal search for the defect's structures."]}}